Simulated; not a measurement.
{"formula": "Cu4Ga3AlSe8", "space_group": "P1", "property": "surface energy and band edges", "of": {"face": "(1 0 -1)", "terminations": ["Cu2Ga2Se4, with Cu2GaAlSe4 at 1.98 Å beneath it as cut", "Cu2GaAlSe4, with Cu2Ga2Se4 at 1.98 Å beneath it as cut"]}, "method": {"name": "r²SCAN on a slab, with HSE06 for the band edges that are marked so", "program": "dft", "known_error": "In our tests on ten faces, ionisation energies were on average 0.4 eV off in HSE06 and 0.8 in r²SCAN, and up to 1.1 and 1.7 too low (MgO), and seven faces' affinities 0.3 and 0.4 eV off on average, and up to 0.9 and 1.2; the surface energy is untested."}, "notes": ["The cut breaks 4.6 Cu–Se (2.40 to 2.42 Å), 3.4 Ga–Se (2.43 Å) and 1.1 Al–Se (2.41 Å) bonds per nm², for the two new faces together.", "The slab's two sides differ, so its energy and stress are their means, and any pair of numbers is in the order of the terminations.", "The slab is bare and stoichiometric. A learned potential (PET-OMat) chose its cut and starting positions, from which r²SCAN relaxed it, with its middle held. A reconstruction may have been missed.", "The remaining notes are on the crystal's structure and ground state.", "r²SCAN puts Cu's and Ag's filled d levels too high, so such a compound's gap is typically 0.6 to 1.1 eV too narrow, and can close."], "structure": {"cell": {"a": 5.605, "b": 6.813, "c": 10.452, "alpha": 89.42, "beta": 74.45, "gamma": 65.71}, "sites": [["Cu", "1a", 0, 0, 0], ["Cu", "1a", 0.1232, 0.1251, 0.6245], ["Cu", "1a", 0.4986, 0.4992, 0.4999], ["Cu", "1a", 0.6257, 0.624, 0.1252], ["Ga", "1a", 0.3736, 0.3749, 0.8749], ["Ga", "1a", 0.7487, 0.7499, 0.7501], ["Ga", "1a", 0.8751, 0.8743, 0.3748], ["Al", "1a", 0.2499, 0.2493, 0.2497], ["Se", "1a", 0.0655, 0.812, 0.5624], ["Se", "1a", 0.1893, 0.9377, 0.1865], ["Se", "1a", 0.3076, 0.0626, 0.812], ["Se", "1a", 0.435, 0.1882, 0.4369], ["Se", "1a", 0.5621, 0.3117, 0.0637], ["Se", "1a", 0.688, 0.4356, 0.6857], ["Se", "1a", 0.8131, 0.5594, 0.3124], ["Se", "1a", 0.9346, 0.6895, 0.9395]], "relaxed_in": "r²SCAN", "starting_structure": "a guess, made by putting other elements into another crystal's structure, and relaxing or resizing it with learned potentials", "slab": {"atoms": 80, "thickness_A": 19.8, "surface_cell": {"a": 6.81, "b": 13.12, "gamma": 79.4}}}, "values": {"mean_surface_energy_J_per_m2": 0.44, "ionisation_energy_eV": [5.1, 5.15], "electron_affinity_eV": [4.34, 4.38], "ionisation_energy_hse06_eV": [5.69, 5.74], "electron_affinity_hse06_eV": [4.13, 4.19], "mean_tensile_surface_stress_averaged_over_directions_N_per_m": 0.6, "outer_atoms_move_out_from_slab_middle_A": [{"Se": {"least": 0.0, "greatest": 0.37}, "Ga": -0.58, "Cu": -0.56}, {"Se": {"least": -0.03, "greatest": 0.39}, "Ga": -0.58, "Cu": -0.57, "Al": -0.67}]}, "ground_state": {"method": "r²SCAN", "program": "dft", "energy_above_hull_meV_per_atom": 1, "magnetic_order": "none"}, "run_times": {"this_property": ["The learned potential PET-OMat, first guess at the structure, which DFT may not use (16 atoms): 9 s on 4 vCPUs (AMD EPYC).", "The learned potential PET-OMat, screening and relaxations of candidate slabs, 5 runs (at most 128 atoms): from 46 s (1 face) to 4.9 min (19 faces) on 16 vCPUs, summing to 8.6 min.", "r²SCAN single point, 27 runs: from 16 s (32 atoms, 9 k-points, cell with vacuum) to 7.8 min (96 atoms, 36 k-points, cell with vacuum) on 16 vCPUs (AMD EPYC), summing to 49 min.", "r²SCAN relaxation in a fixed cell, 8 runs (cell with vacuum): from 40 s (32 atoms, 16 k-points, 5 steps) to 2.9 min (80 atoms, 8 k-points, 5 steps) on 16 vCPUs (AMD EPYC), summing to 13 min.", "r²SCAN single point with band energies, 6 runs: from 15 s (16 atoms, 60 k-points, bands at 1 k-point) to 5.1 min (80 atoms, 15 k-points, bands at 17 k-points, cell with vacuum) on 16 vCPUs (AMD EPYC), summing to 15 min.", "HSE06 single point (16 atoms, 60 k-points): 37 s on 32 vCPUs (AMD EPYC).", "HSE06 single point, 4 runs (cell with vacuum): from 1.7 min (32 atoms, 9 k-points) to 5.0 min (48 atoms, 6 k-points) on 16 vCPUs (AMD EPYC), summing to 13 min.", "Together these used 27 vCPU-hours.", "These runs were for 6 cuts of its faces together."]}}